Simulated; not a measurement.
{"film": "RuAl", "face": "RuAl(110)", "precursor": "Ru(CO)5", "co_reactants": ["Al(C2H5)3"], "about": "A calculated cycle of thermal atomic layer deposition (ALD), in growth on one face of the film itself, so it says nothing of nucleation on another material. Its values are calculated, and use a measurement only where they say so. The precursor and the process may never have been tried, and volatility wasn't calculated. * marks an adsorbed species, (g) a gas and (s) a solid. Formulas show which atoms are joined, and no multiple bonds.", "caveat": "In rev-vdW-DF2's tests of this slab with Cl, CO and an adatom, a finer k-mesh than the energies' moved an energy of adsorption by up to 0.007 eV (0.4%), a wider cell (where the site was the same) by 0.01 eV (0.6%), and more held layers by 0.05 eV (2.7%), where the percentages are of those energies' mean size. The clean slab has no moment in rev-vdW-DF2, but r²SCAN+rVV10 has a magnetic state that is 1 meV an atom lower, which isn't used.", "series": ["Thermal ALD on RuAl(110) with Al(C2H5)3, in which the metal's precursor changes", "Thermal ALD on RuAl(110) from Ru(CO)5, in which the co-reactant changes", "Thermal ALD from Ru(CO)5 and Al(C2H5)3, in which the film or its face changes"], "conditions": "Ru(CO)5 at 10 Pa for 2 s, then Al(C2H5)3 at 100 Pa for 10 s, each followed by 5 s in vacuum. Single Al(C2H5)3 units are in equilibrium with larger molecules, which are taken to land as such units with no barrier.", "method": {"slab": "The slab was cut from the crystal at rev-vdW-DF2's lattice (a = 2.993 Å), and is 6.3 Å thick, with its lowest 50% of atoms held and Al and Ru outermost. In rev-vdW-DF2 its surface energy is 42% above that of the lowest face that was tried, (100), at chemical potentials midway between those of the film's equilibria with its two neighbouring solids.", "dft": "Plane-wave PAW DFT in our DFT code. Each adsorbed fragment and each step was calculated alone on a slab about 11 to 14 Å wide. Learned potentials proposed poses and paths, and rev-vdW-DF2 gave the structures and the adsorbates' harmonic vibrations. r²SCAN+rVV10, optB88-vdW and RPBE are single points on those. optB88-vdW is close kin to rev-vdW-DF2, so their agreement shows little. RPBE has no dispersion, and can leave a molecule unbound on those structures, which acts as a false barrier to its landing, so its kinetics means little for bulky precursors. r²SCAN+rVV10 would make this slab a magnet, so for states with a moment it ran without spin, and rev-vdW-DF2's change with spin was added. ", "network": "The steps were listed by rule: the loss of each ligand, the scissions of small fragments, chosen transfers of H and of ligands, and the ways to volatile products. A step outside that list may be faster. A metal complex or silane that any of our cycles doses is taken only in the pose in which it lands, even where a step makes it on the face. Some have a form that is lower by 0.2 to about 2 eV, so such a step can be far too slow. No step here joins C* to C2*, which can matter. The co-reactant by itself runs on all this cycle's steps, which depend on the precursor's ligands, so its own deposit, and whether growth counts as self-limited, can differ greatly between cycles on one face.", "rates": "Harmonic transition-state theory, on the adsorbates' own modes less a saddle's lowest, with those under 50 cm⁻¹ raised to that, and ideal gases with their full entropy. There's no tunnelling, and equivalent paths count once. Diffusion and a molecule's landing in its adsorbed state are assumed to have no barrier. An atom joins or leaves a solid, with no barrier, as a bare adatom. On a flat face a lone one usually lies well above the solid, so the last ligand may leave more easily at a real step or island. A metal atom can also do so with one of the face's O, as at a kink, and in a further run with one halogen. Either can give etching, which may or may not be real. Where DFT's layers of a compound film's own elements, or of Al or Zn, gather into islands, atoms also pass straight between those and the solids, which can speed etching as well as growth, though a step's values are a lone adatom's. Other atoms first have to leave theirs.", "simulation": "Our own mean-field rate equations, with 15 sites a nm² and nothing fitted to measurements, ran from the clean face for up to 100 cycles. Residues can go on building up for thousands, so even a growth that isn't marked as still changing may later fall, or stop. By-products never return, one with a metal, Si or B but no C or H leaves no faster than its vapour pressure in that functional allows (where it isn't also a reactant, and the calculated solids and 100 Pa of O2 can make it up; RPBE's is often many powers of ten above the others', and can give false etching), and the face keeps its structure. In a cycle, residues stay on top and block the face, and a solid that their chemical potentials favour is only noted. The precursor was also run by itself, on the steps that all its cycles on this face share, and once more with its metal's carbides, nitrides, oxides and phosphides free to grow and one atomic layer of the film within reach. Any carbon of its own can also become graphite, with no barrier, in a third such run, and in no other. In those three its own O, and its N except on a nitride, are crowded as its other fragments are. No other solid has a surface of its own, so the model can miss the growth of an oxide that ends a real window. The cycles ended sooner only where they repeated exactly, or were very slow to integrate. Any others are marked as still changing if their deposit varied by over 5% plus 0.005 atoms a nm² in the last 30, unless they swing. A swing's mean can depend on the time steps. The metal and each calculated compound of the film's two elements can grow, with no barrier to nucleation or to mixing, though a bare metal atom reaches a compound only through its pure solid, and one atomic layer of the earlier film can react in each cycle, or in the whole of a reactant's run by itself. Many windows rest on that depth. Bare foreign adatoms that are under 1e-20 a site name no solid, unless the face also holds islands of them, or bare carbon chains.", "crowding": "A fragment's binding weakens as in DFT's layers of it, or of one with the same two or more atoms other than H, and steeply beyond the densest, which a small cell can make too sharp for a large ligand. Any other, and NH3, is raised by the layer's spreading pressure times its van der Waals footprint, and if it's volatile by at most its binding. Any attraction in DFT's layers is left out, unless single atoms gather into islands. A gas with a calculated vapour pressure counts as volatile above 1e-4 Pa, a sharp switch that can itself start or stop the growth. Only this cycle's own layers lend their curves, so another cycle on this face may crowd the same fragment differently. A molecule that may lie on top of the layer takes almost no room, so one that evaporates slowly can pile up past a layer. A metal complex's saddle is raised as its reactants are, and any other by the mean of its two sides. There are no hydrogen bonds between unlike species, so NH3 and H2O are hindered too much. In 5678 of our rev-vdW-DF2 calculations of a fragment or a saddle in a layer of another, made after this rule was chosen, the mean rise was 0.52 eV, and 0.80 eV by this rule, whose mean error was 0.50 eV (77% of the rises' mean size). 40% of those layers were of O, CO, Cl or F, and 75% on pure metals. A full layer can jam, since a step's products need their whole size in it, which can give a false lack of growth. Growth can be very sensitive to those sizes: making one residue 7% smaller cut one cycle's a hundredfold, and giving fragments that differ only in H their own sizes, in place of one, moved some onsets by over 200 K, in several functionals alike. The model also assumes that H crowds only H, that bare metal atoms crowd only each other, that a co-reactant's own O, N, halogen, Si, B, Al or Zn species crowd only each other (but for O beside a halide or oxide precursor), and that all the rest crowd each other. In DFT's layers those groups do crowd each other. The assumption stands in for a real layer's defects and for reactions on top of it, so the groups' amounts can add up to more than a real face holds. One further run has a single group."}, "checks_against_measurements": ["This model missed our pass mark against published processes (70% of each outcome right, and temperatures within 50 K, better than guessing their median and 75% in order). So did an earlier version, whose cases guided its changes. It ran at its own doses, on flat faces, and is fitted to no case, but wasn't built blind to any. Growth counted, self-limited or not, at any temperature that the paper tried, unless one foreign solid stayed favoured. The figures are rev-vdW-DF2's. Its new cases are too few for a pass. Of 6 processes that grew the metal, it grew it in 3, but all of those are just old cases with one more dose. In 6 that grew an oxide or a nitride, it grew no metal, but nothing else either. For 7 precursors, its temperatures of decomposition were a mean 219 K from the published ones (42% of the absolute temperature; +162 K with its sign), or 120 K (23%; +40 K) if their carbon can become graphite, against 85 K for guessing their median. Many of the published ones are only upper bounds, and one is disputed. On the old cases, which are no test of the changes, it grew the metal in 19 of the 24 that did (RPBE in 4, and rev-vdW-DF2 in 2 if every adsorbate crowds every other), and wrongly in 3 of the 11 that didn't. It was off by 78 K (16%; +58 K) in 18 lowest reported temperatures of growth, against 47 K for guessing, and by 267 K (50%; +255 K) in 8 of decomposition, or 126 K (24%; +37 K) with graphite, against 86 K. Temperatures outside 50 to 650 °C count as those ends, and without graphite 9 of the 15 precursors didn't decompose below 650 °C. Most of the processes that grew the metal burn the ligands of Ru, Rh or Ir, and none confirms the model's growth from a chloride, or of a silicide or an aluminide.", "The model also missed our pass mark on published processes for Co, Cu, Ni, Pt, W and four nitrides, with no silicide or aluminide among them. They were listed beforehand, but the model was then changed after runs on closely related cycles, and a few weren't calculated. In rev-vdW-DF2 it grew the metal in 13 of 15 that did (7 if every adsorbate crowds every other, and 4 in RPBE), though two of those were only a Cu precursor's own decomposition. The count stayed at 13 until more of nitrogen's steps were added, which made it 14, but that came after these results had been seen, so the gain is no test. It grew the metal in just 2 of 12 more that had been set aside as poorer tests. It grew a conducting nitride in 2 of 10 that did, and only from 450 °C. Of 28 that gave an oxide, another nitride or nothing, it wrongly grew the conductor in 11 (4 with that crowding), and nothing in 14. With O₂ or O₃ as the only co-reactant, all 12 processes of Co, Cu, Ni and W really gave oxides, but it gave the metal in 7. It was off by a mean 122 K (23% of the absolute temperature; +89 K with its sign) in 11 lowest reported temperatures of growth, most of all on the nitrides, against 79 K for guessing their median. In 11 temperatures of decomposition, many only bounds and none on Cu or Ni, it was off by 264 K (51%; +264 K), or 135 K (26%; +84 K) with graphite, against 66 K. Those figures count as 650 °C the 2 that didn't grow below that, and the 7 that didn't decompose (1 with graphite).", "Against the tabulated enthalpies of 26 whole reactions of 12 precursors (halides, carbonyls and RuO₄), for each molecule of precursor, the mean absolute error was 1.57 eV (47% of the mean size) in rev-vdW-DF2, 1.59 (47%) in r²SCAN+rVV10, 1.94 (57%) in optB88-vdW and 1.76 (52%) in RPBE. Every one was too far uphill in every method, so the methods' spread doesn't show this error. VASP repeated three of them in all but RPBE, and was a further 0.05 to 0.36 eV uphill (2% to 13% of the error). In rev-vdW-DF2, 93 differences between them of over 0.3 eV (5.1 on average) were 15% off, and 95% had the right sign. So rev-vdW-DF2 missed our pass mark (0.5 eV and 15%). For 3 that burn two precursors' ligands, the mean absolute error was 5.53 eV (8.9% of the mean size) in rev-vdW-DF2, 4.46 (7.1%) in r²SCAN+rVV10, 5.67 (9.1%) in optB88-vdW and 4.88 (7.8%) in RPBE. So rev-vdW-DF2 missed our pass mark (the same).", "Against 15 barriers of small molecules on Ru, Rh, Ir and NiAl, derived from measurements (three are those of functionals that match molecular beams, one of them RPBE), the mean absolute error was 0.41 eV (46% of the mean size) in rev-vdW-DF2, 0.50 (55%) in r²SCAN+rVV10, 0.35 (39%) in optB88-vdW and 0.16 (18%) in RPBE. On average rev-vdW-DF2 put the 7 from the gas 0.56 eV (77%) too low, the 5 splittings on the surface 0.29 eV (31%) too low and the 3 recombinations 0.28 eV (22%) too high. In rev-vdW-DF2, 29 differences between them of over 0.2 eV (0.87 on average) were 58% off, and 86% had the right sign. So rev-vdW-DF2 missed our pass mark (0.2 eV and 25%, with differences under 50% off and 85% right in sign). RPBE met it. Trends between faces are barely tested. No measured case had a halogen, a precursor or a large ligand, or was on Mo or a silicide.", "Against 9 binding energies of H, O and small molecules on Ru, Rh and Ir, derived from measurements, the mean absolute error was 0.33 eV (29% of the mean size) in rev-vdW-DF2, 0.49 (43%) in r²SCAN+rVV10, 0.33 (29%) in optB88-vdW and 0.29 (25%) in RPBE. In rev-vdW-DF2, all of them were too strong. RPBE's error is mostly that of NH₃ and two alkanes, which it binds too weakly or not at all. In rev-vdW-DF2, 7 differences between them of over 0.2 eV (0.61 on average) were 25% off, and 100% had the right sign. So rev-vdW-DF2 missed our pass mark (0.2 eV and 25%, with differences under 50% off and 85% right in sign). Trends between faces are barely tested. No measured case had a halogen, a precursor or a large ligand, or was on Mo or a compound."], "this_network": {"fragments": 41, "steps": {"with a saddle": 56, "with no saddle on their lowest proposed path": 2, "with an estimated top": 2, "dropped, since a fragment of theirs falls apart by itself": 1}, "layers": 13}, "how_steps_are_given": "Each functional's list is the reaction energy and the barrier (electronic, in eV), and log10 of the rate constant per second at 200, 300 and 400 °C. All are for the bare face, and count from reactants that lie apart, so crowding changes them. A rate is the constant times each reactant's coverage, and a landing's is for one site at its dose's pressure. The bonds and the prefactor are rev-vdW-DF2's, and the prefactor goes with the electronic barrier at 300 °C. The lists of fastest steps rank only scissions, chosen transfers and desorption, and not additions or most other reverse steps, which may be faster.", "cycle": {"simulation": "rev-vdW-DF2's at 125 °C", "outcome": "unlimited growth, off the film's composition, with solid C favoured", "its last cycle's balance for each Ru atom, to two figures, without traces but with side reactions, which an endless supply of gas can make huge": "Ru(CO)5(g) + 1.9 Al(C2H5)3(g) → 0.045 Ru2Al3(s) + 0.91 RuAl2(s) + 5.7 C2H4(g) + 0.21 C2H2(g) + 5 CO(g) + 3.1 H2(g)", "doubt": "For its gases to leave at 125 °C, the model's crowding has to weaken their binding: C2H2's by at least 1.7 eV. On a real face they may stay, or react in another way.", "route": "One closed route along that cycle's net flows, for one unit of RuAl2. Others run beside it, so its net reaction needn't be the balance.", "net": {"reaction": "Ru(CO)5(g) + 2 Al(C2H5)3(g) → RuAl2(s) + 6 C2H4(g) + 5 CO(g) + 3 H2(g)", "electronic energy, and free energy at 200, 300 and 400 °C with each gas at 1 bar, in eV": {"rev-vdW-DF2": [6.68, -1.25, -2.68, -4.08], "r²SCAN+rVV10": [7.29, -0.64, -2.06, -3.47], "optB88-vdW": [6.72, -1.21, -2.63, -4.04], "RPBE": [5.75, -2.18, -3.6, -5.01]}, "agreement": "The functionals agree on the sign at 300 °C, where they differ by up to 1.54 eV, or 56% of its mean size.", "by_other_methods": {"about": "Enthalpy at 298 K, partly from measurement. The gases and the solid's free atoms are in each method, in Gaussians, with rev-vdW-DF2's vibrations. The atoms condense by their elements' measured enthalpies of sublimation (CRC Handbook, 2000), and a compound forms from its elements in rev-vdW-DF2. It has no spin–orbit coupling, whose lowering of a heavy atom would put deposition further downhill. No rate or simulation uses it. Against the tabulated enthalpies of 12 reductions of gaseous halides and oxides by H₂, the mean absolute error was 0.46 eV (20% of the mean size) in ωB97M-V, 0.55 (23%) in ωB97M(2) and 0.35 (15%) in CCSD(T). So ωB97M-V missed our pass mark (0.5 eV and 15%). On the 26 reactions by which the slabs' methods were checked, the mean absolute error was 0.72 eV (21% of the mean size) in ωB97M-V, 0.85 (25%) in ωB97M(2) and 0.32 (9.4%) in CCSD(T). On the 3 that burn ligands, the mean absolute error was 1.68 eV (2.7% of the mean size) in ωB97M-V, 1.68 (2.7%) in ωB97M(2) and 0.32 (2.1%) in CCSD(T) (on the 1 that gave a value). No scored case had Rh or Ir.", "enthalpy_at_25_°C_eV": {"CCSD(T)": 4.35, "ωB97M-V": 4.46, "ωB97M(2)": 5.3}}}, "doses": [{"dose": "Ru(CO)5", "sum": "Ru(CO)5(g) + 3/2 Al* → 1/2 Ru2Al3(s) + 5 CO(g)", "steps": [{"step": "Ru(CO)5(g) → Ru(CO)5*", "rev-vdW-DF2": [-4.25, 0.0, 3.7, 3.7, 3.6], "r²SCAN+rVV10": [-4.86, 0.0, 3.7, 3.7, 3.6], "optB88-vdW": [-4.01, 0.0, 3.7, 3.7, 3.6], "RPBE": [-2.15, 0.0, 3.7, 3.7, 3.6]}, {"step": "Ru(CO)5* → Ru(CO)4* + CO*", "note": "Its lowest proposed path had no saddle. Any further barrier is the height of a pose on that path over the lowest one.", "rev-vdW-DF2": [-1.87, 0.0, 13.0, 13.1, 13.1], "r²SCAN+rVV10": [-2.16, 0.0, 13.0, 13.1, 13.1], "optB88-vdW": [-1.79, 0.0, 13.0, 13.1, 13.1], "RPBE": [-1.7, 0.0, 13.0, 13.1, 13.1], "log10_prefactor": 13.1}, {"step": "Ru(CO)4* → Ru(CO)3* + CO*, with no saddle by assumption", "note": "Many starts of Ru(CO)4* fell apart as they relaxed on the learned potential PET-MAD, so the simulation lets it split and rejoin with no saddle, beside any path that has one. DFT didn't test that.", "reaction_energy_eV": {"rev-vdW-DF2": 0.12, "r²SCAN+rVV10": 0.25, "optB88-vdW": 0.1, "RPBE": -0.12}}, {"step": "Ru(CO)3* → Ru(CO)2* + CO*", "rev-vdW-DF2": [-0.23, 0.09, 11.9, 12.0, 12.2], "r²SCAN+rVV10": [-0.16, 0.09, 11.8, 12.0, 12.1], "optB88-vdW": [-0.3, 0.06, 12.2, 12.3, 12.4], "RPBE": [-0.45, 0.07, 12.0, 12.1, 12.2], "bonds_at_the_saddle": "Ru–C 2.35 Å", "log10_prefactor": 12.8}, {"step": "Ru(CO)2* → Ru(CO)* + CO*", "rev-vdW-DF2": [0.37, 0.37, 9.3, 10.0, 10.5], "r²SCAN+rVV10": [0.47, 0.47, 8.8, 9.6, 10.2], "optB88-vdW": [0.3, 0.3, 10.0, 10.6, 11.0], "RPBE": [0.12, 0.19, 11.2, 11.6, 11.9], "bonds_at_the_saddle": "Ru–C 3.16 Å", "log10_prefactor": 13.3}, {"step": "Ru(CO)* → Ru* + CO*", "note": "Its lowest proposed path had no saddle. Any further barrier is the height of a pose on that path over the lowest one.", "rev-vdW-DF2": [-0.49, 0.0, 13.0, 13.1, 13.1], "r²SCAN+rVV10": [-0.41, 0.0, 13.0, 13.1, 13.1], "optB88-vdW": [-0.53, 0.0, 13.0, 13.1, 13.1], "RPBE": [-0.58, 0.0, 13.0, 13.1, 13.1], "log10_prefactor": 13.1}, {"step": "CO* → CO(g)", "times": "5", "rev-vdW-DF2": [2.26, 2.26, -7.7, -3.7, -0.9], "r²SCAN+rVV10": [2.42, 2.42, -9.4, -5.1, -2.1], "optB88-vdW": [2.2, 2.2, -7.1, -3.2, -0.5], "RPBE": [1.9, 1.9, -3.9, -0.5, 1.8], "log10_prefactor": 16.2}, {"step": "Ru* → Ru(s)", "reaction_energy_eV": {"rev-vdW-DF2": -1.53, "r²SCAN+rVV10": -1.58, "optB88-vdW": -1.46, "RPBE": -1.42}}, {"step": "2/3 Ru(s) + Al* → 1/3 Ru2Al3(s)", "times": "3/2", "reaction_energy_eV": {"rev-vdW-DF2": -0.24, "r²SCAN+rVV10": -0.4, "optB88-vdW": -0.22, "RPBE": -0.49}}]}, {"dose": "Al(C2H5)3", "sum": "1/2 Ru2Al3(s) + 2 Al(C2H5)3(g) → RuAl2(s) + 3/2 Al* + 6 C2H4(g) + 3 H2(g)", "steps": [{"step": "Al(C2H5)3(g) → Al(C2H5)3*", "times": "2", "rev-vdW-DF2": [-2.38, 0.0, 4.9, 4.8, 4.8], "r²SCAN+rVV10": [-2.76, 0.0, 4.9, 4.8, 4.8], "optB88-vdW": [-2.31, 0.0, 4.9, 4.8, 4.8], "RPBE": [-0.56, 0.0, 4.1, 3.1, 2.5]}, {"step": "Al(C2H5)3* → Al(C2H5)2* + C2H5*", "times": "2", "rev-vdW-DF2": [-0.31, 9.7, 10.3, 10.8], "r²SCAN+rVV10": [-0.38, 9.7, 10.4, 10.8], "optB88-vdW": [-0.17, 0.41, 9.0, 9.8, 10.3], "RPBE": [-0.45, 0.31, 10.0, 10.6, 11.0], "bonds_at_the_saddle": "Al–C 3.20 Å", "log10_prefactor": 13.3}, {"step": "Al(C2H5)2* → Al(C2H5)* + C2H5*", "times": "2", "rev-vdW-DF2": [-0.35, 0.0, 12.4, 12.4, 12.4], "r²SCAN+rVV10": [-0.44, 0.02, 12.2, 12.2, 12.2], "optB88-vdW": [-0.21, 0.01, 12.3, 12.3, 12.3], "RPBE": [-0.24, 0.03, 12.0, 12.1, 12.1], "bonds_at_the_saddle": "Al–C 2.37 Å", "log10_prefactor": 12.4}, {"step": "Al(C2H5)* → Al* + C2H5*", "times": "2", "rev-vdW-DF2": [0.12, 0.83, 3.6, 5.1, 6.1], "r²SCAN+rVV10": [0.06, 0.91, 2.7, 4.3, 5.5], "optB88-vdW": [0.29, 0.9, 2.9, 4.5, 5.6], "RPBE": [0.71, 1.23, -0.7, 1.5, 3.1], "bonds_at_the_saddle": "Al–C 2.47 Å", "log10_prefactor": 12.4}, {"step": "C2H5* → C2H4* + H*", "times": "6", "rev-vdW-DF2": [-0.46, 0.1, 12.8, 12.9, 12.9], "r²SCAN+rVV10": [-0.48, 0.11, 12.7, 12.8, 12.9], "optB88-vdW": [-0.45, 0.13, 12.5, 12.6, 12.7], "RPBE": [-0.42, 0.11, 12.6, 12.7, 12.8], "bonds_at_the_saddle": "C–H 1.51 Å", "log10_prefactor": 13.8}, {"step": "C2H4* → C2H4(g)", "times": "6", "rev-vdW-DF2": [1.37, 1.37, 2.3, 4.8, 6.5], "r²SCAN+rVV10": [1.56, 1.56, 0.3, 3.1, 5.1], "optB88-vdW": [1.26, 1.26, 3.5, 5.8, 7.3], "RPBE": [0.63, 0.63, 10.2, 11.3, 12.0], "log10_prefactor": 16.8}, {"step": "Ru2Al3(s) + Al* → 2 RuAl2(s)", "times": "1/2", "reaction_energy_eV": {"rev-vdW-DF2": 0.12, "r²SCAN+rVV10": 0.09, "optB88-vdW": 0.16, "RPBE": -0.12}}, {"step": "2 H* → H2*, with no saddle by assumption", "times": "3", "note": "Many starts of H2* fell apart as they relaxed on the learned potential PET-MAD, so the simulation lets it split and rejoin with no saddle, beside any path that has one. DFT didn't test that.", "reaction_energy_eV": {"rev-vdW-DF2": 0.52, "r²SCAN+rVV10": 0.66, "optB88-vdW": 0.5, "RPBE": 0.49}}, {"step": "H2* → H2(g)", "times": "3", "rev-vdW-DF2": [0.78, 0.78, 6.4, 7.8, 8.7], "r²SCAN+rVV10": [0.94, 0.94, 4.7, 6.4, 7.5], "optB88-vdW": [0.69, 0.69, 7.4, 8.6, 9.4], "RPBE": [0.56, 0.56, 8.7, 9.7, 10.4], "log10_prefactor": 14.7}]}]}, "competing_reactions": {"fastest_steps_of_each_reactant_and_ligand": {"Ru(CO)5*": [{"step": "Ru(CO)5* → Ru(CO)4* + CO*", "values": "as above"}, {"step": "Ru(CO)5* → Ru(CO)3* + 2 CO*, with no saddle by assumption", "note": "Many starts of Ru(CO)5* fell apart as they relaxed on the learned potential PET-MAD, so the simulation lets it split and rejoin with no saddle, beside any path that has one. DFT didn't test that.", "reaction_energy_eV": {"rev-vdW-DF2": -1.75, "r²SCAN+rVV10": -1.91, "optB88-vdW": -1.69, "RPBE": -1.82}}, {"step": "Ru(CO)5* → Ru(CO)5(g)", "rev-vdW-DF2": [4.25, 4.25, -26.0, -18.1, -12.6], "r²SCAN+rVV10": [4.86, 4.86, -32.6, -23.5, -17.2], "optB88-vdW": [4.01, 4.01, -23.4, -16.0, -10.8], "RPBE": [2.15, 2.15, -3.7, 0.3, 3.1], "log10_prefactor": 19.2}], "Al(C2H5)3*": [{"step": "Al(C2H5)3* → Al(C2H5)2* + C2H5*", "values": "as above"}, {"step": "Al(C2H5)3* → Al(C2H5)3(g)", "rev-vdW-DF2": [2.38, 2.38, -5.6, -1.2, 1.9], "r²SCAN+rVV10": [2.76, 2.76, -9.7, -4.6, -1.0], "optB88-vdW": [2.31, 2.31, -4.9, -0.6, 2.4], "RPBE": [0.56, 0.56, 13.0, 13.1, 13.1], "log10_prefactor": 19.7}], "CO*": [{"step": "CO* → C* + O*", "rev-vdW-DF2": [-0.01, 1.72, -5.9, -2.8, -0.6], "r²SCAN+rVV10": [-0.24, 1.76, -6.2, -3.1, -0.8], "optB88-vdW": [0.01, 1.74, -6.1, -3.0, -0.8], "RPBE": [0.45, 2.13, -10.2, -6.3, -3.6], "bonds_at_the_saddle": "C–O 1.71 Å", "log10_prefactor": 12.4}, {"step": "CO* → CO(g)", "values": "as above"}], "C2H5*": [{"step": "C2H5* → C2H4* + H*", "values": "as above"}, {"step": "C2H5* → CH3CH* + H*", "rev-vdW-DF2": [-0.31, 0.21, 11.8, 12.0, 12.2], "r²SCAN+rVV10": [-0.4, 0.21, 11.8, 12.0, 12.2], "optB88-vdW": [-0.27, 0.25, 11.4, 11.7, 11.9], "RPBE": [-0.25, 0.25, 11.3, 11.6, 11.8], "bonds_at_the_saddle": "C–H 1.57 Å", "log10_prefactor": 13.8}, {"step": "C2H5* → CH2* + CH3*", "rev-vdW-DF2": [0.11, 1.11, 2.1, 4.2, 5.6], "r²SCAN+rVV10": [0.05, 1.22, 1.0, 3.2, 4.8], "optB88-vdW": [0.12, 1.07, 2.5, 4.5, 5.9], "RPBE": [0.18, 1.11, 2.2, 4.2, 5.6], "bonds_at_the_saddle": "C–C 2.05 Å", "log10_prefactor": 13.9}]}, "the_precursor_alone": {"about": "One dose and purge of the precursor on the clean face at 400 °C, in rev-vdW-DF2's simulation.", "gases_given_off_less_taken_up_per_nm2": {"CO(g)": 650000, "Ru(CO)5(g)": -130000, "CO2(g)": 0.083}, "left_on_each_nm2": {"C*": 1.7, "O*": 1.6, "CO*": 1.4, "Al*": 0.14}, "one_of_its_routes": "Ru(CO)5(g) → Ru(s) + 5 CO(g)", "steps": [{"step": "Ru(CO)5(g) → Ru(CO)5*", "values": "as above"}, {"step": "Ru(CO)5* → Ru(CO)3* + 2 CO*, with no saddle by assumption", "values": "as above"}, {"step": "Ru(CO)3* → Ru(CO)2* + CO*", "values": "as above"}, {"step": "Ru(CO)2* → Ru(CO)* + CO*", "values": "as above"}, {"step": "Ru(CO)* → Ru* + CO*", "values": "as above"}, {"step": "CO* → CO(g)", "times": "5", "values": "as above"}, {"step": "Ru* → Ru(s)", "values": "as above"}]}, "by_thermodynamics": {"about": "Each reactant's most favourable overall reaction by itself or with the film, whatever its rate, among the calculated solids and this network's gases, by rev-vdW-DF2's free energy at 300 °C.", "Ru(CO)5": {"reaction": "10/3 RuAl(s) + Ru(CO)5(g) → 5/3 Al2O3(s) + 13/3 Ru(s) + 5 C(s)", "electronic energy, and free energy at 200, 300 and 400 °C with each gas at 1 bar, in eV": {"rev-vdW-DF2": [-15.84, -13.68, -13.25, -12.81], "r²SCAN+rVV10": [-16.92, -14.76, -14.33, -13.89], "optB88-vdW": [-16.55, -14.39, -13.96, -13.52], "RPBE": [-11.03, -8.86, -8.43, -8.0]}, "agreement": "The functionals agree on the sign at 300 °C, where they differ by up to 5.90 eV, or 47% of its mean size."}, "Al(C2H5)3": {"reaction": "2 RuAl(s) + Al(C2H5)3(g) → Ru2Al3(s) + 9/4 C(s) + 15/4 CH4(g)", "electronic energy, and free energy at 200, 300 and 400 °C with each gas at 1 bar, in eV": {"rev-vdW-DF2": [-3.03, -4.48, -4.75, -5.01], "r²SCAN+rVV10": [-3.25, -4.7, -4.97, -5.23], "optB88-vdW": [-2.88, -4.33, -4.6, -4.86], "RPBE": [-2.92, -4.37, -4.64, -4.9]}, "agreement": "The functionals agree on the sign at 300 °C, where they differ by up to 0.37 eV, or 8% of its mean size."}}, "decomposition_in_the_gas": {"method": "Single points in Gaussian bases in our DFT code, on PBE0-D3(BJ) structures, for the single steps that a search with the learned potential OrbMol-v2 found likeliest. Saddles have transition-state theory's rates, and bonds that break without one a ceiling, from rejoining at every collision. The rates are for 10 Pa of the vapour in 100 Pa of N2, and are forward ones alone, so less is lost where the products rejoin. Surfaces, chains and routes of several steps aren't counted, and can be far faster. Against 5 measured rates of silanes' and aluminium alkyls' eliminations at high pressure, the rates were off by a mean factor of 18.1 in ωB97M-V, 19.8 in PBE0-D3(BJ) and 86.0 in r²SCAN-D4. As free-energy barriers, in ωB97M-V, 8 differences between them of over 0.2 eV (0.68 on average) were 29% off, and 100% had the right sign. So ωB97M-V missed our pass mark (tenfold, with differences under 50% off and 85% right in sign). No transition metal's rate was checked, nor the slowing at low pressure. These rates aren't in the simulation.", "Ru(CO)5": {"fastest_at_400_°C": "Ru(CO)5 → Ru(CO)4 + CO", "log10 of a ceiling on the calculated channels' forward rate per second at 200, 300 and 400 °C": {"ωB97M-V": [3.6, 5.0, 5.8], "PBE0-D3(BJ)": [2.6, 4.4, 5.4], "r²SCAN-D4": [2.2, 4.2, 5.2], "ωB97M(2)": [2.8, 4.5, 5.4], "CCSD(T)": [3.7, 5.1, 5.8]}}, "Al(C2H5)3": {"fastest_at_400_°C": "Al(C2H5)3 → AlH(C2H5)2 + C2H4", "log10 of the calculated channels' forward rate per second at 200, 300 and 400 °C": {"ωB97M-V": [-1.5, 1.0, 2.8], "PBE0-D3(BJ)": [-0.8, 1.6, 3.3], "r²SCAN-D4": [0.5, 2.6, 4.2], "ωB97M(2)": [-2.0, 0.6, 2.4], "CCSD(T)": [-1.8, 0.8, 2.6]}}}}, "simulated_growth": {"about": "Simulated every 25 °C. Growth is the metal's atoms a nm² in the last cycle, and counts from 0.15. It's unlimited, as in chemical vapour deposition, if it's over 30 or if a dose of the precursor by itself still deposits over a quarter as much after 200 to 1,900 s of it, on the shared steps, which lack any traps or routes that this cycle's add. That deposit may then still be changing, by tenfold or more. What one reactant deposits otherwise is named at about that share, and etching is a net loss of the metal. Such rates assume an endless supply of gas. Self-limited growth needn't be saturated, since the cycle may clear the residues that stop a reactant by itself. A window is where growth is self-limited, the metal's share of the deposit is within 9 at.% of the film's, the precursor doesn't go on depositing with its residues, and no foreign solid is named. One is named only if it's favoured at the end of every dose (in unlimited growth, of the precursor's), among the elements and the incomplete set of compounds, nearly all binary, that were calculated. The face also has to hold over one atom a nm² of each of its foreign elements, even if only in whole ligands, so a solid may be favoured within a window too. Of several, the one that gains most for each of its atoms is named, though another may be more stable. All four functionals put every checked deposition from a halide, a carbonyl or RuO4 too far uphill, by about half of its enthalpy's mean size, so a lack of growth, or etching, may be false even where they agree.", "doubt": "Any metal from the precursor by itself grows at this compound face's rates, though it would soon cover the face, so such growth may be false. The precursor's carbon has no sink in the model's main runs, so any that stays shuts the face, and limits the growth by assumption. A lack of deposition by the precursor alone, or a window's upper end, is therefore no sign that it's stable. In the other limit, if its carbon can also become graphite with no barrier, which may be too easy, the precursor alone first goes on depositing at 125 °C in rev-vdW-DF2. Only bare C atoms and chains become graphite, so any other fragments can jam the face, and delay that by over 100 K.", "rev-vdW-DF2": {"outcomes": {"50 to 100 °C": "no growth of RuAl, with solid C favoured", "125 to 200 °C": "unlimited growth, off the film's composition, with solid C favoured", "225 to 400 °C": "unlimited growth, with solid C favoured", "425 to 650 °C": "unlimited growth, off the film's composition, with solid C favoured"}, "°C": [100, 150, 200, 250, 300, 350, 400], "Ru in a cycle": [0.09, 2.4, 47, 800, 7100, 50000, 130000], "Al in a cycle": [0.12, 4.8, 71, 910, 7900, 53000, 160000], "Ru from the precursor alone, with no sink for its carbon": [0.12, 3.1, 54, 1200, 15000, 110000, 130000], "Ru from the precursor alone, if its residues can form solids, and its carbon graphite, with no barrier": [0.12, 3.1, 54, 1200, 15000, 120000, 130000], "atoms from Al(C2H5)3 alone, in one dose after a long exposure of the clean face": [0.0086, 0, 0.026, 0.31, 3.0, 20, 96], "still_changing_in_the_last_cycle": "50 °C", "C left in broken ligands by its first dose": [0, 0, 0, 0, 0.007, 0.2, 1.7], "at_100_°C_where_the_cycles_give_no_growth": {"left_on_each_nm2": {"Al*": 7.9, "H*": 5.2, "Al(C2H5)*": 4.6, "C2H2*": 2.0}, "most_limiting_step": "CO* → CO(g), in the dose and purge of Ru(CO)5. Its barrier on the bare face is 2.26 eV. Made ten times faster both ways, it raises the growth a few cycles later from 0.09 to 0.33, the most of 13 tried that pile up no residue. Over the last 20 of 200 more cycles the mean growth is 0.25 with that haste, and 0.085 without."}}, "r²SCAN+rVV10": {"outcomes": {"50 to 125 °C": "no growth of RuAl, with solid C favoured", "150 to 650 °C": "unlimited growth, off the film's composition, with solid C favoured"}, "°C": [100, 150, 200, 250, 300, 350, 400], "Ru in a cycle": [0, 0.2, 3.4, 32, 360, 3000, 22000], "Al in a cycle": [0, 0.39, 8.8, 77, 710, 5700, 38000], "Ru from the precursor alone, with no sink for its carbon": [0, 0.28, 2.7, 35, 580, 6400, 47000], "Ru from the precursor alone, if its residues can form solids, and its carbon graphite, with no barrier": [0, 0.28, 2.7, 35, 580, 6600, 51000], "atoms from Al(C2H5)3 alone, in one dose after a long exposure of the clean face": [0, 0, 0.023, 0.091, 0.91, 6.1, 31], "C left in broken ligands by its first dose": [0, 0, 0, 0, 0, 0.051, 0.74], "at_125_°C_where_the_cycles_give_no_growth": {"left_on_each_nm2": {"Al*": 7.9, "H*": 7.9, "Al(C2H5)*": 4.6, "Ru(CO)4*": 1.9}, "most_limiting_step": "CO* → CO(g), in the dose and purge of Ru(CO)5. Its barrier on the bare face is 2.42 eV. Made ten times faster both ways, it raises the growth a few cycles later from 0.015 to 0.16, the most of 12 tried that pile up no residue. Over the last 20 of 200 more cycles the mean growth is 0.15 with that haste, and 0.015 without."}}, "optB88-vdW": {"outcomes": {"50 to 75 °C": "no growth of RuAl, with solid C favoured", "100 °C": "unlimited growth, with solid C favoured", "125 to 175 °C": "unlimited growth, off the film's composition, with solid C favoured", "200 to 375 °C": "unlimited growth, with solid C favoured", "400 to 650 °C": "unlimited growth, off the film's composition, with solid C favoured"}, "°C": [100, 150, 200, 250, 300, 350, 400], "Ru in a cycle": [0.95, 10, 300, 3400, 26000, 120000, 130000], "Al in a cycle": [1.0, 21, 340, 3700, 28000, 130000, 210000], "Ru from the precursor alone, with no sink for its carbon": [0.46, 12, 360, 6400, 62000, 140000, 130000], "Ru from the precursor alone, if its residues can form solids, and its carbon graphite, with no barrier": [0.46, 12, 360, 6400, 62000, 140000, 130000], "atoms from Al(C2H5)3 alone, in one dose after a long exposure of the clean face": [0, 0.0065, 0.045, 0.51, 4.2, 23, 96], "C left in broken ligands by its first dose": [0, 0, 0, 0, 0.0061, 0.26, 1.1], "at_75_°C_where_the_cycles_give_no_growth": {"left_on_each_nm2": {"Al*": 7.9, "Al(C2H5)*": 4.6, "H*": 3.1, "Ru(CO)4*": 2.1}, "most_limiting_step": "CO* → CO(g), in the dose and purge of Ru(CO)5. Its barrier on the bare face is 2.20 eV. Made ten times faster both ways, it raises the growth a few cycles later from 0.091 to 0.33, the most of 11 tried that pile up no residue. Over the last 20 of 200 more cycles the mean growth is 0.28 with that haste, and 0.086 without."}}, "RPBE": {"outcomes": {"50 to 650 °C": "unlimited growth, off the film's composition, with solid C favoured"}, "°C": [100, 150, 200, 250, 300, 350, 400], "Ru in a cycle": [24, 370, 280, 420, 1200, 4700, 7600], "Al in a cycle": [0.0061, 0.6, 3.8, 5.5, 15, 39, 88], "Ru from the precursor alone, with no sink for its carbon": [24, 370, 1800, 8000, 30000, 95000, 130000], "Ru from the precursor alone, if its residues can form solids, and its carbon graphite, with no barrier": [24, 370, 1800, 8000, 30000, 95000, 130000], "atoms from Al(C2H5)3 alone, in one dose after a long exposure of the clean face": [0, 0, 0, 0, 0.0091, 0.021, 0.063], "still_changing_in_the_last_cycle": "175 °C", "C left in broken ligands by its first dose": [0, 0, 0, 0, 0, 0, 0]}, "rev-vdW-DF2, if every adsorbate crowds every other": {"50 to 75 °C": "no growth of RuAl, with solid C favoured", "100 to 650 °C": "unlimited growth, off the film's composition, with solid C favoured"}}, "one_simulated_cycle": {"about": "Cycle 100 of rev-vdW-DF2's simulation at 125 °C, on each nm². Only the largest amounts are given.", "doses": [{"dose": "Ru(CO)5", "gases_given_off_less_taken_up": {"CO(g)": 2.5, "Ru(CO)5(g)": -0.6, "H2(g)": 0.42, "C2H2(g)": 0.13, "C2H4(g)": 0.0064}, "left_after_its_purge": {"Al*": 7.9, "Al(C2H5)*": 4.6, "C2H2*": 4.4, "H*": 3.6, "Ru(CO)4*": 0.85, "CO*": 0.2}, "change_in_solids": {"RuAl2(s)": -0.83, "Ru2Al3(s)": 0.55, "RuAl(s)": 0.022}}, {"dose": "Al(C2H5)3", "gases_given_off_less_taken_up": {"C2H4(g)": 3.4, "H2(g)": 1.5, "Al(C2H5)3(g)": -1.2, "CO(g)": 0.45}, "left_after_its_purge": {"Al*": 7.9, "Al(C2H5)*": 4.6, "C2H2*": 4.5, "H*": 4.4, "CO*": 0.99, "Ru(CO)4*": 0.55}, "change_in_solids": {"RuAl2(s)": 1.4, "Ru2Al3(s)": -0.52, "RuAl(s)": -0.021}}]}, "simulated_window_up_to_400_°C": {"rev-vdW-DF2": "none", "r²SCAN+rVV10": "none", "optB88-vdW": "none", "RPBE": "none", "agreement": "No functional has one.", "rev-vdW-DF2, if every adsorbate crowds every other": "none"}}